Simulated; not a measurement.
{"formula": "VOF3", "space_group": "Cm", "property": "orbital make-up of the electronic states", "method": {"name": "r²SCAN+rVV10, with Löwdin's projections of the states", "program": "our DFT code", "known_error": "In our tests on 61 crystals, our DFT code and VASP agreed within 0.05 eV on a centre and 1 point on a share nine times in ten, but another choice of orbitals often changes a share by 10 to 60% of itself, and typically moves a centre by 0.1 eV, or by 0.3 for an early metal's d and 0.7 for a metal's p."}, "notes": ["Our DFT code projects the states on free atoms' orbitals, made orthogonal by Löwdin's method, and our own script averages over energy, so counts and shares are approximate.", "A shell's centre is the mean energy of the middle 80% of its filled states, over all its element's atoms, and its marks are the means around their 10% and 90% points. Its count includes its share of the bonds, so a formally empty shell has one too.", "What a shell has below the lowest energy that is counted, as in the 2s bands of N, O and F, is left out, so its count can be short.", "Energies are from the valence-band top, and states are counted down to −12 eV. A shell may have gaps between its marks, so its centre is a mean and needn't be a level. Weight in a distant band can pull a mark far out, and the centre too.", "The shares of the highest filled and the lowest empty state are means over any states that are degenerate with them. Those within 0.3 eV can differ, since a flatter band nearby can outweigh that state.", "The rest of the states lies in shells that aren't named, such as most elements' outer s, or in no orbital, as between the atoms. Most metals' empty p shells aren't projected on, so their neighbours' counts and shares take in part of that weight.", "The remaining notes are on the crystal's structure and ground state.", "In our tests on thirteen oxides of pentavalent V, the gap in r²SCAN was from 13% narrower than the measured one to 30% wider, and more often wider."], "values": {"filled_shells": {"V 3d": {"electrons_per_atom": 2.7, "centre_eV": -3.16, "lower_mark_eV": -4.5, "upper_mark_eV": -1.1}, "O 2p": {"electrons_per_atom": 4.5, "centre_eV": -1.7, "lower_mark_eV": -3.8, "upper_mark_eV": -0.3}, "F 2p": {"electrons_per_atom": 5.4, "centre_eV": -2.28, "lower_mark_eV": -4.1, "upper_mark_eV": -0.8}}, "shares_within_0.3_eV_of_the_valence_band_top_percent": {"O 2p": 50, "F 2p": 45, "V 3d": 4, "the rest": 1}, "shares_within_0.3_eV_of_the_conduction_band_bottom_percent": {"V 3d": 75, "F 2p": 18, "O 2p": 5, "the rest": 2}, "shares_of_the_highest_filled_state_percent": {"O 2p": 49, "F 2p": 47, "V 3d": 3, "the rest": 1}, "shares_of_the_lowest_empty_state_percent": {"V 3d": 76, "F 2p": 22, "the rest": 1}}, "structure": {"cell": {"a": 5.573, "b": 7.812, "c": 11.139, "beta": 92.6}, "sites": [["V", "2a", 0, 0, 0], ["V", "2a", 0.0258, 0, 0.4954], ["V", "2a", 0.4433, 0, 0.2475], ["V", "2a", 0.5246, 0, 0.7476], ["O", "2a", 0.2007, 0, 0.9066], ["O", "2a", 0.2241, 0, 0.149], ["O", "2a", 0.2244, 0, 0.3962], ["O", "2a", 0.7372, 0, 0.6603], ["F", "2a", 0.2615, 0, 0.6424], ["F", "2a", 0.6948, 0, 0.1599], ["F", "2a", 0.7225, 0, 0.9015], ["F", "2a", 0.7558, 0, 0.4082], ["F", "4b", 0.0048, 0.2129, 0.5382], ["F", "4b", 0.4555, 0.2864, 0.0379], ["F", "4b", 0.4736, 0.2126, 0.2907], ["F", "4b", 0.4784, 0.2131, 0.7853]], "relaxed_in": "r²SCAN+rVV10", "starting_structure": "a calculated one from the Materials Project"}, "ground_state": {"method": "r²SCAN+rVV10", "program": "our DFT code", "energy_above_hull_meV_per_atom": 15, "magnetic_order": "none"}, "notes_on_the_results": {"notes": ["The remaining notes are on the crystal's structure and ground state.", "The crystal's relaxation began in space group P1 with 20 atoms in the primitive cell, and ended within 0.03 Å of the higher symmetry of space group Cm.", "The crystal lies 15 meV per atom above another structure of this formula, one from our own calculations in space group P2_1/c."]}, "run_times": {"this_property": ["Our DFT code, r²SCAN+rVV10 single point with density of states (20 atoms, 108 k-points, 720-point k-mesh for the density of states): 70 s on 16 vCPUs (AMD EPYC)."]}}